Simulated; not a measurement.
{"formula": "Y2Cu2Ga", "space_group": "Immm", "property": "Bader charges", "method": {"name": "r²SCAN, with Bader's analysis of the density", "program": "our DFT code", "known_error": "In our tests on over 100 crystals, our DFT code's and VASP's mean charges of an element differed by 0.01 e in the median, and by about 0.3 e at most, in perchlorates, where our DFT code's match a calculation with all the electrons."}, "notes": ["A Bader charge is not an oxidation state: in a salt it's usually smaller, and in an alloy it also counts how the atoms share the space.", "Our own script averages the atoms' charges, and gives any maximum of the density on a bond between two like atoms of a non-metal or metalloid to those atoms.", "Electrons between the atoms, as in an electride, count as an atom's unless the density has a maximum there."], "caution": "The crystal's structure or ground state is in some doubt; see the notes after the results.", "structure": {"cell": {"a": 4.186, "b": 5.429, "c": 8.605}, "sites": [["Y", "4i", 0, 0, 0.3001], ["Cu", "4g", 0, 0.2675, 0], ["Ga", "2b", 0, 0.5, 0.5]], "relaxed_in": "r²SCAN", "starting_structure": "a calculated one from the Alexandria database"}, "values": {"mean_charges_e": {"Y": 1.53, "Cu": -1.05, "Ga": -0.96}, "mean_basin_volumes_Å3": {"Y": 16.9, "Cu": 20.2, "Ga": 23.6}}, "ground_state": {"method": "r²SCAN", "program": "our DFT code", "energy_above_hull_meV_per_atom": 38, "magnetic_order": "ferromagnetic", "kind_of_order_is_decided_in_this_method": false}, "notes_on_the_results": {"notes": ["The remaining notes are on the crystal's structure and ground state.", "The magnetic order is undecided, since a rougher run with opposed spins, which are slight within the atomic spheres, ended near or below parallel spins and wasn't followed up. DFT often gives a metal weak moments that the real one lacks, so this one's may not be real."]}, "run_times": {"this_property": ["Our DFT code, r²SCAN single point with Bader charges (5 atoms, 864 k-points, spin-polarised): 91 s on 4 vCPUs (Intel Xeon)."]}}